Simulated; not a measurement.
{"formula": "TiIrPtAl", "space_group": "I-4m2", "property": "surface energy and work function", "of": {"face": "(0 0 1)", "termination": "half a plane of TiAl, with IrPt at 1.81 Å beneath it as cut"}, "method": {"name": "r²SCAN on a slab", "program": "dft", "known_error": "In our r²SCAN tests, work functions were 0.2 eV too low on average and up to 0.7 (37 faces of 16 crystals), and five elements' mean surface energies within 21% of measurement; compounds' are untested."}, "notes": ["The surface stress is rough: in our test on one face of a metal, it went from 0.8 to 1.9 N/m with the mesh and the thickness.", "The cut leaves half of one plane on each side, and a face that ends in a whole plane can have very different values.", "The slab is bare and stoichiometric. A learned potential (PET-OMat) chose its cut and starting positions, from which r²SCAN relaxed it. A reconstruction may have been missed, and no other thickness was tried.", "The values leave out spin–orbit coupling."], "structure": {"cell": {"a": 4.007, "c": 7.249}, "sites": [["Ti", "2a", 0, 0, 0], ["Ir", "2c", 0, 0.5, 0.25], ["Pt", "2d", 0, 0.5, 0.75], ["Al", "2b", 0, 0, 0.5]], "relaxed_in": "r²SCAN", "starting_structure": "a calculated one from the Alexandria database", "slab": {"atoms": 32, "thickness_A": 14.5, "surface_cell": {"a": 5.67, "b": 5.67, "gamma": 90.0}}}, "values": {"surface_energy_J_per_m2": 2.58, "work_function_eV": 3.65, "tensile_surface_stress_averaged_over_directions_N_per_m": -0.6, "outer_atoms_move_out_from_slab_middle_A": {"Ti": -0.4, "Al": -0.36}}, "ground_state": {"method": "r²SCAN", "program": "dft", "energy_above_hull_meV_per_atom": 8, "magnetic_order": "none"}, "notes_on_the_results": {"notes": ["The cut breaks 12.5 Ir–Al (2.70 Å), 12.5 Pt–Al (2.70 Å), 12.5 Ti–Al (2.83 Å), 12.5 Ti–Ir (2.70 Å) and 12.5 Ti–Pt (2.70 Å) bonds per nm², for the two new faces together.", "Another cut of this face gives 2.54 J/m², as the mean of its two sides.", "Another cut of this face gives 2.51 J/m²."]}, "run_times": {"this_property": ["The learned potential PET-OMat, first guess at the structure, which DFT may not use (4 atoms): 6 s on 4 vCPUs (AMD EPYC).", "The learned potential PET-OMat, screening and relaxations of candidate slabs, 3 runs (at most 112 atoms): from 28 s (1 face) to 99 s (13 faces) on 16 vCPUs (AMD EPYC), summing to 2.6 min.", "r²SCAN relaxation in a fixed cell, 6 runs (cell with vacuum): from 27 s (16 atoms, 81 k-points, 5 steps) to 2.5 min (32 atoms, 40 k-points, 6 steps) on 16 vCPUs, summing to 6.6 min.", "r²SCAN single point, 8 runs: from 14 s (8 atoms, 1,800 k-points) to 1.9 min (28 atoms, 120 k-points, cell with vacuum) on 16 vCPUs, summing to 5.5 min.", "r²SCAN single point, 3 runs (4 atoms): from 79 s (3,528 k-points) to 83 s (3,724 k-points) on 4 vCPUs (Intel Xeon), summing to 4.0 min.", "Together these used 4.2 vCPU-hours.", "These runs were for 6 cuts of its faces together."]}}